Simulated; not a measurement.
{"formula": "Rb2WOCl5", "space_group": "I4mm", "property": "magnetic ordering temperature, exchange couplings and magnons", "method": {"name": "r²SCAN+U+rVV10 (U = 3 eV on W) fit to collinear orders' energies, with a classical Monte Carlo", "program": "The DFT code and UppASD 6.0.2", "known_error": "On oxides and fluorides with a U it was mostly too low, and came within a quarter of the measured ordering temperature for 7 of 9 in our first test but only 1 of 11 in a second, where it gave 0.1 to 2 times the measured one, and it was far too high for a ferromagnetic iodide."}, "notes": ["The couplings are from the energies of collinear orders, with the relaxed crystal held. 10 runs were made, in cells of up to 36 atoms. The k-meshes have 12 to 36 points.", "The Curie–Weiss temperature is much rougher than an ordering temperature, and can have the wrong sign where couplings compete.", "A coupling's neighbours are the number of such pairs that an atom of its first site has, on average.", "With the same couplings, quantum spins S would have mean-field and Curie–Weiss temperatures (S + 1)/S times as large as these classical ones.", "With a U the couplings and magnons may still be too strong. Classical spins order too low, which can hide that in the temperature.", "The values leave out spin–orbit coupling.", "The remaining notes are on the crystal's structure and ground state.", "The magnetic orders were compared without spin–orbit coupling, which is strong on W, and can change which is lowest.", "r²SCAN+U+rVV10 can choose the wrong magnetic order, or give one to a crystal that really has none.", "A U can give moments to a compound with one d electron that really has none, as it does the metal SrVO₃, and VO₂, whose ions really pair."], "caution": "Some of these results are doubtful; see the notes after them.", "structure": {"cell": {"a": 6.98, "c": 9.671}, "sites": [["Rb", "4b", 0, 0.5, 0], ["W", "2a", 0, 0, 0.2283], ["O", "2a", 0, 0, 0.0518], ["Cl", "2a", 0, 0, 0.4902], ["Cl", "8c", 0.2426, 0.2426, 0.2513]], "relaxed_in": "r²SCAN+U+rVV10 (U = 3 eV on W)", "starting_structure": "a calculated one from the Alexandria database"}, "values": {"neel_temperature_K": 6.3, "mean_field_temperature_K": 15, "curie_weiss_temperature_K": -15, "model_keeps_the_order": true, "magnon_bandwidth_meV": 7.9, "fastest_magnon_speed_km_per_s": 5.9, "mean_spins_with_what_they_induce_μB": {"W": 1.0}, "chief_couplings": [{"pair": "W–W", "distance_Å": 6.98, "neighbours": 4, "spins": "opposed", "J_meV": -0.98}]}, "ground_state": {"method": "r²SCAN+U+rVV10", "program": "dft", "energy_above_hull_meV_per_atom": 0, "magnetic_order": "antiferromagnetic"}, "notes_on_the_results": {"notes": ["They are fitted to E = −Σ J e·e over pairs of unit vectors, so a positive J favours parallel spins. There are 2 couplings, out to 7.0 Å, which take in those of longer bonds. Of the couplings, 1 is too small to tell from none, and taken as none. The fit misses the energies by 0.00 meV per spin, where those energies span 3.9 meV per spin.", "All of one atom's couplings add up to: W +3.93 meV. In such a sum each counts as positive where it favours this order. In the model, parallel spins lie 3.9 meV per spin above this order, with the structure held.", "In the model this order is stable against every small turn, so no spiral, canting or other order lies lower.", "In one direction its order has next to no stiffness, since its layers or chains are hardly coupled or since couplings cancel, and a lone layer or chain of such spins never quite orders. So the Monte Carlo's figure is only an estimate: the temperature at which the order spreads across the finite sample that was simulated, or across one of its layers. Whether and where the real crystal orders would depend on its anisotropy and on quantum fluctuations, which are left out.", "The magnons are from linear spin-wave theory without anisotropy. The long waves' speed in the slowest direction couldn't be settled.", "The remaining notes are on the crystal's structure and ground state.", "The gap in r²SCAN+U+rVV10 may be too narrow, but a U on Mo or W can also open a gap in a crystal that is really a metal."]}, "run_times": {"this_property": ["r²SCAN+U+rVV10 single point, 8 runs (spin-polarised): from 12 s (18 atoms, 32 k-points) to 75 s (36 atoms, 12 k-points) on 16 vCPUs (Intel Xeon), summing to 4.4 min.", "r²SCAN+U+rVV10 single point, 2 runs (18 atoms, 36 k-points, spin-polarised): 33 to 43 s each on 4 vCPUs (Intel Xeon).", "UppASD, classical Heisenberg Monte Carlo temperature scan with the model's ground state and spin waves (2 spins and 4 couplings per cell, supercells of some thousands of spins): 30 s on 16 vCPUs (AMD EPYC).", "Together these used 83 vCPU-minutes."]}}